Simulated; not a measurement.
{"formula": "BaTiO3", "space_group": "R3m", "property": "point defect", "of": {"defect": "F on O's site"}, "method": {"name": "r²SCAN supercell at one k-point, searched from several starting structures in PBEsol, relaxed in VASP, given its energies by single points in our DFT code, corrected for its size, and set against HSE06's band edges, with VASP's changes of energy in a larger supercell of 130 atoms", "program": "VASP 6.6.1 for the supercells' structures, with our DFT code for their energies, our DFT code for the band edges and the permittivity, and pydefect 0.10.1 for the correction", "known_error": "Twenty donors' levels were 0.15 eV from measured ones on average, but the seven deeper than 0.1 eV were 0.4 off and the worst 1.4; formation energies were 0.5 eV off for Schottky and Frenkel pairs, nearly all in halides, and a like calculation of neutral oxygen vacancies was 0.8 eV off; those tests had no larger supercell. All those tests but the oxygen vacancies' had VASP's energies for the supercells, and not our DFT code's. The cells weren't relaxed again in our DFT code, which would usually change the energies only slightly."}, "notes": ["Charges from +1 to −1 were calculated, in a supercell of 60 atoms whose images lie 9.8 Å apart. There, at one mean-value k-point, away from Γ, VASP relaxed eight defect structures with PBEsol, and then, with r²SCAN, the best at each charge that the defect held. A relaxation stops, often at its first step in the second functional, once it is predicted to gain under 4 meV more in the first or 8 meV in the second, and that gain is counted. One that runs out of steps may have up to 50 meV left. The size correction (after Kumagai and Oba) uses a static permittivity of 24 to 46 by axis.", "Only the nearest neighbours are listed, so longer bonds may be left out. In such a compound of Ti, HSE06's gap may be too wide as well as too narrow, and the levels' depths err with it. The edges' error also passes into the formation energies of charged states, and of those with a shallow or localised carrier.", "The remaining notes are on the crystal's structure and ground state.", "The gap in r²SCAN is typically 20 to 30% too narrow, by our tests."], "structure": {"cell": {"a": 5.68, "c": 6.994}, "sites": [["Ba", "3a", 0, 0, 0], ["Ti", "3a", 0, 0, 0.4865], ["O", "9b", 0.1635, 0.8365, 0.3496]], "relaxed_in": "r²SCAN", "starting_structure": "a measured one from the Crystallography Open Database"}, "values": {"host_band_gap_eV": 3.96, "stable_charges": [1, 0], "further_charges_may_be_stable": true, "transition_levels": [{"charges": "+1/0", "above_valence_band_eV": 3.59, "below_conduction_band_eV": 0.37}], "formation_energy_with_fermi_level_at_valence_band_top_eV": {"+1": -3.48, "0": 0.12}, "formation_energy_with_fermi_level_in_mid_gap_eV": -1.5, "growth_for_these_energies": {"favours_the_defect": "most", "chemical_potentials_from_elements_at_0_K_eV": {"F": -5.39, "O": -4.83}, "in_equilibrium_with": ["solid BaF₂ from the Materials Project", "solid TiO from the Materials Project"]}, "unpaired_electrons": {"+1": 0, "0": 1}}, "ground_state": {"method": "r²SCAN", "program": "our DFT code", "energy_above_hull_meV_per_atom": 0, "magnetic_order": "none"}, "notes_on_the_results": {"notes": ["Aligned by the mean electrostatic potential, HSE06's valence-band top lies 0.71 eV below r²SCAN's, and its conduction-band bottom 0.42 eV above r²SCAN's, whose gap is 2.82 eV with the supercell's settings. Unless it is said below, a deep level stays put while those edges move, so its depth changes by that edge's shift.", "The formation energies and levels are from single points in our DFT code with r²SCAN, at the same k-point, on the structures that VASP relaxed: the perfect cell's and the defect's at a charge of +1, and also as the trapped electron distorts it. The elements' energies are our DFT code's too, as the chemical potentials are. The structures, the spins, the orbitals that decide which states count, the changes in the larger supercell and the relaxation that follows a capture are VASP's. So are r²SCAN's own gap and band edges above, and the energy by which the perfect crystal traps a carrier, which therefore compares only roughly with the energies here.", "With r²SCAN, VASP also relaxed the states that are stable or nearly so in a larger supercell, of 130 atoms whose images lie 12.7 Å apart, and corrected them likewise. That changed their energies by +0.02 eV at +1 and −0.14 eV at 0 with the electron trapped. The results include those changes, while the structures, the relaxation that follows a capture and any other state's energy are the first cell's. Counting from the valence-band top, the first cell alone gave (+1/0) at 3.75 eV. A still larger cell might move (+1/0) by up to as much again, either way.", "At the level (+1/0) the electron is localised on a single Ti (one with 1 F and 5 O neighbours), though it is at the point of spreading. Its energy is taken from the orbital that it fills, in the distorted cell with that orbital empty, since r²SCAN would spread it out, and moves with the conduction-band bottom from r²SCAN to HSE06. It isn't known whether the defect can turn negative, since no starting structure put a second electron into the first one's distortion.", "At a charge of +1, it has 2 Ti at 2.20 Å and 4 Ba at 2.78 to 2.90 Å, where O had 2 Ti at 1.87 to 2.16 Å and 4 Ba at 2.78 to 2.93 Å. At a charge of 0 the defect has the localised electron. 52% of its orbital is on one Ti, with 21% in all on three more Ti nearby. The first Ti's 5 bonds to O, of 1.84 to 2.12 Å, change by between −0.04 and +0.15 Å, and its bond to F, of 2.20 Å, shortens by 0.05 Å.", "At a charge of 0 the defect can capture a hole from the valence-band top, which frees 3.59 eV. Its luminescence isn't settled, since no structure was found in which the atoms are at rest and the carrier is still tightly trapped in the same way. The hole is taken from its band's edge, though by this method it first traps itself in this crystal, by 0.29 eV, which would lower the zero-phonon line by as much.", "By this method an electron also traps itself in the perfect crystal, by 0.27 eV, so no more than the rest of its depth binds it to the defect.", "F₂ and O₂ are taken as no richer than at 1000 K and 1 bar, and all else is at 0 K. With the Fermi level less than 3.48 eV above the valence-band top its energy is below zero, so it would form until it had pushed the Fermi level back."]}, "run_times": {"this_property": ["Our DFT code, r²SCAN single point, 5 runs: from 6 s (5 atoms, 128 k-points) to 45 s (60 atoms, 1 k-point) on 4 vCPUs, summing to 91 s.", "Our DFT code, HSE06 single point with band energies (5 atoms, 128 k-points, bands at 2 k-points): 14 s on 16 vCPUs (AMD EPYC).", "Our DFT code, r²SCAN single point with band energies, 2 runs (5 atoms, 250 k-points): 6 s (bands at 4 k-points) and 11 s (bands at 22 k-points) on 4 vCPUs.", "Our DFT code, r²SCAN DFPT Γ-point phonons, permittivity and Born charges with their ground state (5 atoms, 128 k-points, 128-point k-mesh for the density and further k-points of its own for the field's response): 19 s on 4 vCPUs (AMD EPYC).", "pydefect, finite-size charge corrections, 15 runs: 2 to 4 s each on 4 vCPUs, summing to 44 s.", "Its runs, timed or not, include those on the perfect crystal, and any on an element, but not those behind its hull of competing phases."]}}